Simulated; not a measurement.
{"material": "amorphous SiO₂/largely crystalline HfO₂ with an oxide layer of 75% Ce and 25% Tc", "family": "dipole layers between amorphous silica and largely crystalline hafnia", "design": {"dopant": "Ce", "codopant": "Tc", "share": 25}, "added_cations_1e14_per_cm2": {"Ce": 5.44, "Tc": 1.81}, "method": "Learned potentials made this structure. NEP89 quenched the two films, and PET-MAD relaxed them, and then, with every mass set to 25 u, melted the middle of the stack at 5000 K, held it at 3200 K for 4.5 ps, cooled it to 1400 K in 9 ps and then to 100 K, and relaxed it. r²SCAN at 500 eV (PAW, Γ point, dipole correction) then relaxed it for up to 12 steps, towards 0.12 eV/Å. Atoms tagged 0 stayed where the potentials put them, and those tagged 2 moved as one body. The undoped stacks' and crystalline oxides' values were calculated beforehand in the DFT code, with the same PAW files. A threshold shift is the vacuum step of a blank, which is the same stack with a layer of HfO₂, less this stack's. In trials with Tc alone, no chain of bonds joined the silica to the hafnia in 8 of 11 cells. The shift of such a cell is that of two separate faces with the oxide between them, and not of a bonded gate stack.", "check_against_measurements": "This method missed its check: for six elements, differences between mean shifts were 0.32 V off, where 0.25 was allowed and predicting no change gives 0.44. That supports a large change's direction, and not its size. The other quantities are unchecked. No measured shift was compared for Ce. No measured shift was compared for Tc.", "limits": "There is no silicon channel, gate metal or fixed charge, and the layer was put at the interface by hand. The potentials have no explicit long-range electrostatics. PET-MAD's energies favour large dipoles more than r²SCAN's do, so it probably exaggerates differences between layers. The slab's free faces can set its gap. The melt's height is fixed by an assumed volume for each oxide, which the added thickness mostly repeats.", "note": "This is one small glass. Its step scatters from glass to glass by 0.6 to 1.2 V, depending on the layer, so only the mean of many is a prediction. A state's shares are as the DFT code divides it among the atoms, and another division would give other shares.", "zero_of_the_shifts": "The blank only adds HfO₂ to HfO₂, which should shift nothing, yet its vacuum step lies 0.26 ± 0.05 V from that of the stack with no layer, for an unknown cause. So the zero of these shifts is unsure by about that much, and those from the blank were mostly more negative than the measured ones.", "threshold_shift_of_all_cells_V": {"mean": -0.52, "standard_error": 0.061, "cells": 114, "mean_from_the_stack_with_no_layer": -0.253}, "r2SCAN": {"vacuum_step_hafnia_less_silica_eV": -1.421, "slab_gap_eV": 0.887, "highest_filled_state_shares": {"O": 0.94, "Si": 0.04, "Hf": 0.0, "Tc": 0.0, "Ce": 0.02}, "lowest_empty_state_shares": {"O": 0.4, "Si": 0.0, "Hf": 0.02, "Tc": 0.42, "Ce": 0.17}, "threshold_shift_V": -0.123, "largest_force_left_eV_per_angstrom": 1.797, "dopants": {"Ce": {"effective_coordination_number": 4.82, "oxygen_bond_angstrom": 2.221, "share_of_its_oxygens_on_Si": 0.38, "share_of_its_oxygens_on_Hf": 0.38}, "Tc": {"effective_coordination_number": 4.06, "oxygen_bond_angstrom": 1.728, "share_of_its_oxygens_on_Si": 0.0, "share_of_its_oxygens_on_Hf": 0.33}}, "Si_O_Si_bridges": 44, "oxygens_on_one_Si": 9, "O_O_bonds": 0}, "structure_from_the_learned_potentials": {"cell_angstrom": [10.5, 10.5, 30.0], "elements": "O Si Si Si O O O Si O O O O O O O Si O O Si Si O O Si O O Si O O Si O Si O Si O Si O O O Si O O O O O Si Si O O O Si O O O O Si O O Si O O O O O Si O Si O Si Si Si O O O O O Hf O Hf O O Hf Hf Hf Hf Hf O O O Hf O O O O Hf O Hf O O O O O O O O O O O O O Hf O Hf Hf O Hf Hf O O O O Hf Hf O O O Hf O O Hf O Hf Hf Hf O O O Hf O O O O Hf O O O O O O O O O O O O Tc Ce Tc Ce O O O O O Ce Ce Ce O O O Ce O", "tags": "111010100110101011000100100011101000011111101111011010101000010100111010111121111111212121222221221212221222122122211111211122211122221122122121111111111111111111111111111", "positions_angstrom": [[8.433, 4.685, 10.79], [7.271, 9.559, 10.42], [1.64, 5.272, 12.868], [6.634, 8.382, 7.405], [6.662, 1.593, 14.961], [3.826, 2.789, 8.72], [8.078, 0.365, 11.121], [9.465, 2.589, 8.172], [0.504, 2.255, 7.708], [8.376, 6.38, 12.786], [4.438, 5.425, 13.065], [0.215, 10.23, 7.666], [2.168, 6.337, 11.701], [9.564, 5.928, 5.985], [5.783, 10.328, 10.687], [0.152, 10.073, 6.031], [1.697, 2.87, 10.481], [7.703, 2.456, 12.735], [8.408, 1.641, 5.736], [4.251, 2.934, 7.18], [5.741, 6.997, 7.406], [7.103, 8.406, 11.604], [5.97, 5.375, 7.327], [7.142, 5.053, 6.264], [6.258, 5.986, 11.271], [5.689, 0.572, 5.998], [8.088, 7.968, 6.861], [10.138, 7.206, 8.295], [0.364, 1.928, 10.667], [2.818, 2.933, 19.025], [7.164, 5.436, 10.05], [8.391, 1.663, 7.37], [3.328, 2.549, 10.251], [6.766, 9.087, 8.847], [2.854, 0.858, 6.043], [1.548, 0.157, 5.371], [4.211, 0.313, 5.328], [0.984, 0.577, 9.887], [9.2, 7.485, 9.582], [8.999, 8.999, 9.981], [5.069, 2.871, 13.466], [0.088, 4.853, 12.52], [4.2, 3.588, 11.116], [4.683, 4.481, 6.881], [9.368, 5.593, 11.786], [7.62, 0.216, 15.09], [6.427, 9.589, 15.209], [9.59, 2.426, 9.769], [3.076, 2.492, 6.118], [6.669, 2.874, 13.914], [7.844, 6.7, 9.315], [6.43, 4.784, 8.763], [10.046, 6.756, 10.806], [9.149, 4.119, 7.776], [6.914, 7.033, 12.401], [2.651, 0.53, 7.654], [8.575, 0.23, 13.778], [9.586, 7.378, 6.762], [9.504, 0.503, 5.337], [8.792, 3.213, 5.337], [6.974, 1.133, 5.147], [3.529, 1.045, 10.807], [6.045, 9.573, 6.492], [4.372, 10.256, 11.394], [5.433, 1.809, 7.034], [8.686, 4.574, 6.282], [10.201, 1.571, 12.093], [8.616, 1.132, 12.402], [4.061, 3.925, 12.697], [1.196, 0.878, 8.287], [2.321, 9.717, 17.214], [10.424, 8.464, 5.865], [6.922, 2.741, 19.27], [4.867, 2.789, 21.062], [1.443, 2.739, 21.22], [8.434, 6.742, 19.308], [10.183, 1.339, 23.038], [3.193, 4.135, 20.677], [6.588, 5.63, 19.09], [8.395, 5.271, 20.817], [8.55, 1.501, 19.607], [10.158, 4.187, 20.693], [10.191, 9.346, 20.702], [6.744, 9.444, 20.776], [6.683, 5.118, 24.426], [3.246, 5.556, 19.032], [4.934, 9.07, 24.791], [5.015, 10.484, 20.798], [4.934, 7.702, 23.32], [0.895, 4.212, 16.854], [3.178, 3.868, 22.841], [6.683, 6.586, 23.032], [10.186, 3.867, 22.844], [10.182, 5.116, 24.429], [3.181, 1.338, 23.035], [1.359, 1.475, 19.653], [4.93, 3.821, 24.791], [1.435, 9.067, 24.792], [9.635, 5.529, 15.105], [10.182, 6.586, 23.036], [6.083, 7.187, 13.77], [1.435, 3.82, 24.803], [1.432, 1.009, 24.853], [8.433, 1.013, 24.852], [4.36, 10.257, 13.037], [8.429, 6.265, 24.85], [6.69, 3.865, 22.843], [4.934, 1.011, 24.845], [4.891, 7.812, 17.431], [4.933, 2.452, 23.32], [6.69, 9.115, 22.837], [6.755, 9.309, 17.352], [1.432, 7.701, 23.318], [1.432, 6.263, 24.85], [8.433, 7.704, 23.318], [1.375, 6.738, 19.473], [1.454, 5.269, 20.897], [2.037, 6.155, 14.172], [7.74, 7.411, 17.138], [1.424, 7.95, 21.142], [10.183, 10.364, 24.424], [3.199, 9.477, 20.74], [1.412, 10.496, 21.094], [1.496, 8.791, 12.814], [3.184, 6.587, 23.036], [6.685, 10.367, 24.422], [10.185, 9.116, 22.836], [5.053, 0.022, 17.216], [6.655, 4.156, 20.668], [8.438, 7.949, 21.087], [1.432, 2.454, 23.327], [8.435, 2.456, 23.325], [3.182, 10.363, 24.422], [8.438, 3.821, 24.802], [10.199, 8.033, 19.164], [2.009, 6.98, 17.158], [3.182, 5.116, 24.427], [6.686, 1.338, 23.033], [3.235, 2.032, 15.673], [4.934, 6.264, 24.853], [8.436, 9.07, 24.794], [4.935, 6.776, 19.517], [3.182, 9.115, 22.835], [4.898, 7.975, 21.17], [10.192, 5.593, 19.126], [3.556, 8.53, 15.296], [8.504, 2.75, 21.231], [10.222, 0.296, 19.215], [6.648, 8.17, 19.237], [8.467, 0.047, 21.061], [8.442, 4.545, 17.281], [10.182, 2.787, 19.239], [4.907, 5.292, 20.947], [3.546, 8.854, 11.054], [3.145, 8.275, 17.024], [1.385, 8.489, 11.007], [9.767, 4.243, 16.193], [4.978, 1.516, 19.004], [8.239, 0.024, 16.564], [3.114, 8.123, 19.19], [3.039, 0.396, 19.259], [4.713, 5.428, 16.116], [2.453, 3.837, 13.021], [3.318, 3.975, 16.906], [4.406, 0.52, 15.107], [3.657, 7.359, 13.301], [4.987, 3.031, 17.488], [7.038, 0.14, 18.979], [7.037, 4.253, 14.61], [6.693, 5.964, 15.859], [9.499, 2.773, 15.403]]}, "structure_after_r2SCAN": {"cell_angstrom": [10.5, 10.5, 30.0], "elements": "O Si Si Si O O O Si O O O O O O O Si O O Si Si O O Si O O Si O O Si O Si O Si O Si O O O Si O O O O O Si Si O O O Si O O O O Si O O Si O O O O O Si O Si O Si Si Si O O O O O Hf O Hf O O Hf Hf Hf Hf Hf O O O Hf O O O O Hf O Hf O O O O O O O O O O O O O Hf O Hf Hf O Hf Hf O O O O Hf Hf O O O Hf O O Hf O Hf Hf Hf O O O Hf O O O O Hf O O O O O O O O O O O O Tc Ce Tc Ce O O O O O Ce Ce Ce O O O Ce O", "tags": "111010100110101011000100100011101000011111101111011010101000010100111010111121111111212121222221221212221222122122211111211122211122221122122121111111111111111111111111111", "positions_angstrom": [[8.44, 4.725, 10.802], [7.227, 9.601, 10.396], [1.573, 5.277, 12.994], [6.634, 8.382, 7.405], [6.671, 1.904, 14.928], [3.826, 2.789, 8.72], [7.971, 0.487, 11.034], [9.465, 2.589, 8.172], [0.504, 2.255, 7.708], [8.346, 6.484, 12.747], [4.366, 5.508, 12.91], [0.215, 10.23, 7.666], [2.085, 6.484, 12.012], [9.564, 5.928, 5.985], [5.694, 10.315, 10.643], [0.152, 10.073, 6.031], [1.653, 2.929, 10.451], [7.65, 2.653, 12.647], [8.408, 1.641, 5.736], [4.251, 2.934, 7.18], [5.741, 6.997, 7.406], [7.06, 8.48, 11.606], [5.97, 5.375, 7.327], [7.142, 5.053, 6.264], [6.249, 6.018, 11.249], [5.689, 0.572, 5.998], [8.088, 7.968, 6.861], [10.138, 7.206, 8.295], [0.333, 1.972, 10.64], [2.631, 3.586, 18.769], [7.175, 5.462, 10.037], [8.391, 1.663, 7.37], [3.27, 2.581, 10.21], [6.766, 9.087, 8.847], [2.854, 0.858, 6.043], [1.548, 0.157, 5.371], [4.211, 0.313, 5.328], [0.948, 0.615, 9.891], [9.226, 7.532, 9.587], [8.985, 9.035, 10.026], [5.026, 3.025, 13.436], [0.025, 4.916, 12.603], [4.18, 3.616, 11.043], [4.683, 4.481, 6.881], [9.347, 5.657, 11.794], [7.475, 0.432, 14.961], [6.184, 9.929, 15.089], [9.552, 2.46, 9.767], [3.076, 2.492, 6.118], [6.651, 3.132, 13.839], [7.868, 6.732, 9.335], [6.43, 4.784, 8.763], [10.074, 6.796, 10.821], [9.149, 4.119, 7.776], [6.87, 7.094, 12.366], [2.651, 0.53, 7.654], [8.431, 0.381, 13.665], [9.586, 7.378, 6.762], [9.504, 0.503, 5.337], [8.792, 3.213, 5.337], [6.974, 1.133, 5.147], [3.443, 1.076, 10.742], [6.045, 9.573, 6.492], [4.323, 10.367, 11.415], [5.433, 1.809, 7.034], [8.686, 4.574, 6.282], [10.135, 1.633, 12.06], [8.514, 1.285, 12.297], [4.006, 4.0, 12.588], [1.196, 0.878, 8.287], [2.013, 10.383, 17.005], [10.424, 8.464, 5.865], [6.616, 3.332, 19.051], [4.592, 3.454, 20.802], [1.202, 3.418, 20.969], [8.195, 7.397, 19.127], [9.911, 2.032, 22.806], [2.92, 4.796, 20.441], [6.266, 6.179, 18.782], [8.098, 5.937, 20.57], [8.276, 2.128, 19.391], [9.874, 4.838, 20.468], [9.934, 10.02, 20.482], [6.485, 10.115, 20.555], [6.411, 5.811, 24.194], [2.945, 6.259, 18.867], [4.662, 9.763, 24.559], [4.771, 11.177, 20.526], [4.662, 8.395, 23.088], [0.649, 4.587, 16.785], [2.907, 4.561, 22.608], [6.411, 7.279, 22.8], [9.914, 4.561, 22.611], [9.91, 5.81, 24.197], [2.909, 2.032, 22.803], [1.11, 2.138, 19.41], [4.658, 4.514, 24.559], [1.164, 9.76, 24.56], [9.432, 6.086, 15.12], [9.91, 7.28, 22.804], [6.023, 7.277, 13.737], [1.163, 4.513, 24.571], [1.16, 1.703, 24.621], [8.161, 1.706, 24.62], [4.372, 10.693, 13.006], [8.157, 6.958, 24.618], [6.418, 4.559, 22.611], [4.662, 1.704, 24.613], [4.612, 8.41, 17.327], [4.662, 3.145, 23.087], [6.418, 9.808, 22.605], [6.456, 9.76, 17.208], [1.16, 8.395, 23.086], [1.16, 6.956, 24.618], [8.162, 8.397, 23.086], [1.091, 7.383, 19.276], [1.158, 5.934, 20.69], [1.961, 5.871, 14.456], [7.472, 7.783, 17.006], [1.162, 8.641, 20.908], [9.911, 11.057, 24.191], [2.95, 10.177, 20.519], [1.155, 11.192, 20.861], [1.409, 8.859, 13.192], [2.913, 7.281, 22.804], [6.413, 11.06, 24.19], [9.913, 9.809, 22.604], [4.818, 0.58, 17.04], [6.37, 4.78, 20.439], [8.187, 8.641, 20.887], [1.16, 3.148, 23.095], [8.163, 3.149, 23.093], [2.91, 11.056, 24.19], [8.166, 4.515, 24.57], [9.907, 8.671, 18.966], [1.66, 7.661, 16.976], [2.91, 5.809, 24.195], [6.415, 2.031, 22.8], [2.984, 2.578, 15.57], [4.663, 6.957, 24.621], [8.164, 9.763, 24.561], [4.662, 7.406, 19.314], [2.91, 9.808, 22.603], [4.606, 8.67, 20.933], [9.923, 6.216, 18.876], [3.349, 9.112, 15.222], [8.205, 3.435, 20.991], [9.964, 0.942, 18.987], [6.419, 8.736, 19.084], [8.202, 0.732, 20.86], [8.256, 4.702, 17.087], [9.908, 3.42, 19.055], [4.653, 5.954, 20.749], [3.459, 8.964, 11.333], [2.83, 8.924, 16.906], [1.315, 8.561, 11.39], [9.602, 4.672, 15.998], [4.712, 2.188, 18.715], [8.106, 0.202, 16.417], [2.822, 8.824, 18.953], [2.79, 1.056, 19.02], [4.292, 6.296, 15.657], [2.416, 3.862, 12.928], [3.024, 4.549, 16.53], [4.257, 1.067, 14.95], [3.708, 7.319, 13.706], [4.853, 3.916, 17.102], [6.798, 0.727, 18.734], [6.878, 4.555, 14.525], [6.419, 6.091, 16.077], [9.487, 3.311, 15.063]]}, "run_times": ["melt and quench of 2 cells with the learned potential PET-MAD, 64 runs (171 atoms): 2,659 to 7,281 s each on 4 vCPUs (AMD EPYC, Intel Xeon).", "r²SCAN relaxation, 127 runs (171 atoms): 703 to 15,956 s each on 16 vCPUs (AMD EPYC, Intel Xeon).", "HSE06 single point, 4 runs (171 atoms): 905 to 3,491 s each on 16 vCPUs (AMD EPYC, Intel Xeon).", "r²SCAN relaxation, with no result as it passed its time limit: 21,604 s on 16 vCPUs (AMD EPYC)."]}